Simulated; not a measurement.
{"formula": "CuInF5", "space_group": "C2/c", "property": "relaxed structure and formation energy", "method": {"name": "r²SCAN+U (U = 3 eV on Cu)", "program": "dft", "known_error": "On oxides, oxysalts and halides of mono- and divalent Cu in our tests, each left out of the fit of its elements' energies, it missed measured formation enthalpies by 0.02 eV per atom on average. Its competing phases and elements may have used any of our builds. Put on one zero, their energies agreed within 0.13 meV per atom in nine of ten, but about one magnetic run in fifty ended in another state."}, "notes": ["A learned potential took the relaxation's first steps, and DFT finished it. No distortion of lower symmetry was looked for, except any that an order of spins or orbitals brings, so the crystal may be unstable against one.", "The hull is built from a list of measured and predicted phases of these elements, in the same method. Most of those were relaxed by a learned potential and then loosely by DFT, which in a few left the potential's cell as it was.", "The energies of the metals with a U, and of O₂, F₂ and Cl₂, each have a shift that is fitted to measured formation enthalpies.", "A label such as F1 counts that element's sites, in the structure's order.", "The formation energy is relative to Cu's fitted energy, tetragonal In and F₂'s fitted energy.", "Our list of phases has no other structure of this formula, so none was compared.", "In our tests on five chlorides and bromides, the gap in r²SCAN with a U was up to 1.5 eV too narrow. We have tested no fluoride, whose gap may be several eV too narrow.", "r²SCAN+U can choose the wrong magnetic order, or give one to a crystal that really has none."], "caution": "Some of these results are doubtful; see the notes after them.", "values": {"formation_energy_eV_per_atom": -2.386, "energy_above_hull_meV_per_atom": 30, "band_gap_eV": 3.05, "gap_is_direct": false, "least_direct_gap_eV": 3.12, "density_g_per_cm3": 4.86, "volume_Å3_per_atom": 13.34, "magnetic_order": "antiferromagnetic", "kind_of_order_is_decided_in_this_method": true, "net_moment_μB_per_formula_unit": 0.0, "dimensions_of_bonding": 3, "is_polar": false, "nearest_neighbours_Å": {"Cu–F": 1.89, "In–F": 2.05}, "neighbours": {"Cu": "6 F (2 at 1.89, 2 at 1.93 and 2 at 2.29 Å) [CuF₆ octahedron, uneven bonds, angles 72 to 108°]", "In": "7 F at 2.05 to 2.22 Å [InF₇ pentagonal bipyramid]", "F1": "2 Cu at 1.93 Å (128° apart) and 1 In at 2.22 Å", "F2": "2 In at 2.13 and 2.21 Å and 1 Cu at 2.29 Å", "F3": "1 Cu at 1.89 Å and 1 In at 2.05 Å (Cu–F–In 167°)"}, "shortest_distances_of_other_pairs_Å": {"Cu–Cu": 3.47, "Cu–In": 3.53, "In–In": 3.56}, "lowest_mixture_of_other_formulas": [{"formula": "InF3", "space_group": "R-3c", "share_of_atoms": 0.571, "formation_energy_eV_per_atom": -2.82, "structure_is_from": "the Materials Project"}, {"formula": "CuF2", "space_group": "P2_1/c", "share_of_atoms": 0.429, "formation_energy_eV_per_atom": -1.878, "structure_is_from": "the Materials Project"}], "energy_above_that_mixture_meV_per_atom": 30}, "structure": {"cell": {"a": 8.38, "b": 6.92, "c": 6.944, "beta": 111.92}, "sites": [["Cu", "4a", 0, 0, 0], ["In", "4e", 0, 0.4434, 0.25], ["F", "4e", 0, 0.1229, 0.25], ["F", "8f", 0.0203, 0.3274, 0.9631], ["F", "8f", 0.2364, 0.0544, 0.6344]], "relaxed_in": "r²SCAN+U (U = 3 eV on Cu)", "before_relaxation": {"source": "a calculated one from the Alexandria database", "space_group": "C2/c", "cell": {"a": 8.431, "b": 7.187, "c": 6.953, "beta": 111.35}, "sites": [["Cu", "4a", 0, 0, 0], ["In", "4e", 0, 0.4437, 0.25], ["F", "4e", 0, 0.1221, 0.25], ["F", "8f", 0.0203, 0.3308, 0.9639], ["F", "8f", 0.2347, 0.0585, 0.6363]]}}, "notes_on_the_results": {"notes": ["Through its 6 F, Cu shares edges with 2 In, and corners with 2 Cu (Cu–F–Cu 128°) and 4 In. Through its 7 F, In shares edges with 2 Cu and 2 In, and corners with 4 Cu.", "Occupations of the d shells' natural orbitals, out of 1 for each spin, with U = 3 eV on Cu: Cu, majority 1.00 × 2, 0.99 × 3 and minority 1.00 × 2, 0.99 × 2, 0.19.", "The electrons with a U may settle in several states, and this is the lowest that a search found in this cell.", "The band gap is indirect, from the zone-boundary point k = (0.5, 0.5, 0) to the zone-boundary point k = (1, 0, 0). The least direct gap lies at a point near k = (0.29, 0.52, −0.25). Here k is in the reciprocal axes of the conventional cell."]}, "run_times": {"relaxation_and_ground_state": ["The learned potential PET-MAD, first guess at the structure, which DFT may not use (14 atoms): 11 s on 4 vCPUs (Intel Xeon).", "r²SCAN+U single point, 8 runs (14 atoms): from 11 s (48 k-points, light settings) to 23 s (48 k-points, spin-polarised) on 4 vCPUs (AMD EPYC), summing to 2.3 min.", "r²SCAN+U single point, 9 runs (spin-polarised): from 9 s (28 atoms, 24 k-points, light settings) to 32 s (14 atoms, 243 k-points) on 16 vCPUs (AMD EPYC), summing to 2.4 min.", "r²SCAN+U search for the lowest filling of the orbitals, 2 runs (14 atoms, 18 k-points, spin-polarised, light settings): 11 to 35 s each on 4 vCPUs (AMD EPYC).", "r²SCAN+U relaxation (14 atoms, 48 k-points, spin-polarised, 6 steps): 15 s on 16 vCPUs (AMD EPYC).", "r²SCAN+U single point with band energies, 2 runs (14 atoms, 243 k-points, spin-polarised): 25 s (bands at 46 k-points) and 39 s (bands at 191 k-points) on 16 vCPUs (AMD EPYC).", "Together these used 72 vCPU-minutes."]}}